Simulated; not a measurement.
{"formula": "Cs2LiEuI6", "space_group": "Fm-3m", "property": "Mössbauer parameters", "of": {"nucleus": "151Eu"}, "method": {"name": "r²SCAN+rVV10", "program": "dft", "known_error": "In our tests its isomer shifts missed 26 measured ones by 1.3 mm/s on average, of a range of 14."}, "notes": ["The parameters are for atoms at rest. Velocities are for the γ ray of 21.54 keV. The coupling is eQVzz, for the ground level's tabulated quadrupole moment Q of +903 mb (Stone, IAEA, INDC(NDS)-0833, 2021).", "The isomer shift is against EuF₃, from the density at the nucleus by a straight line that is fitted to the measured shifts of 26 sites. It spreads the shifts of Eu(II) about half as widely again as they are measured. For Eu(III) it has held only in oxides and a fluoride. Beside Cl and Br, r²SCAN left that ion partly divalent, and its shift 4 mm/s too low. We haven't compared this nucleus's calculated couplings with measured ones.", "Spin–orbit coupling is left out, which can move the gradients at and beside Eu and I. In our tests it moved some heavy elements' by next to nothing, and Bi's in Bi₂Se₃ by over half.", "The gradients are those of the magnetic state, whose order, uneven filling of the orbitals or slight distortion can give a site a gradient or an asymmetry that the structure's symmetry forbids.", "In a metal, Eu that is really trivalent or of intermediate valence can come out too nearly divalent, with a shift that is several mm/s too low.", "The remaining notes are on the crystal's structure and ground state.", "r²SCAN can make the volume of a compound of divalent Eu 5% too small."], "caution": "The crystal's structure or ground state is in some doubt; see the notes after the results.", "values": {"sites": {"Eu": {"isomer_shift_mm_per_s": -4.3, "quadrupole_coupling_mm_per_s": null}}}, "structure": {"cell": {"a": 11.958}, "sites": [["Cs", "8c", 0.25, 0.25, 0.25], ["Li", "4a", 0, 0, 0], ["Eu", "4b", 0.5, 0.5, 0.5], ["I", "24e", 0.243, 0, 0]], "relaxed_in": "r²SCAN+rVV10", "starting_structure": "a guess, made by putting other elements into another crystal's structure, and relaxing or resizing it with learned potentials"}, "ground_state": {"method": "r²SCAN+rVV10", "program": "dft", "energy_above_hull_meV_per_atom": 13, "magnetic_order": "ferromagnetic"}, "notes_on_the_results": {"notes": ["At Eu the calculation gives a quadrupole coupling eQVzz of +0.01 mm/s, from Vzz = +0.008 along ⟨111⟩ and η = 0, with Vzz in 10²¹ V/m².", "No quadrupole coupling is given as a value, since the f shell isn't half full, and this calculation can't be relied on for which of its orbitals are filled.", "No hyperfine field is given, since in our tests at Eu and Gd its contact part was 3 to 8 times the whole measured field.", "The structure's symmetry would allow no gradient at Eu, but the calculated crystal lies slightly off that symmetry, by too little to be shown.", "The remaining notes are on the crystal's structure and ground state.", "A distortion to a lower symmetry strains the crystal by up to 1.5%, which is averaged out in the structure that is given.", "r²SCAN puts europium's filled 4f states too high, which often closes a gap, and then makes its magnetic order unreliable. In that functional the crystal's electrons nearly fill whole bands, so the real one may well be a semiconductor.", "r²SCAN+rVV10 can choose the wrong magnetic order in a metal."]}, "run_times": {"this_property": ["r²SCAN+rVV10 single point with electric field gradients, 2 runs (10 atoms, spin-polarised): 94 s (8×8×8 k-mesh) and 3.5 min (1,024 k-points) on 16 vCPUs (Intel Xeon)."]}}